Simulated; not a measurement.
{"formula": "RbSbB2O6", "space_group": "Cc", "property": "electric field gradients and quadrupole couplings", "method": {"name": "r²SCAN", "program": "dft", "known_error": "In our tests on 74 crystals, 83 quadrupole couplings of various elements lay typically 10% from the measured ones, and within 25% four times in five, though small ones can be far off."}, "notes": ["The gradients are for atoms at rest. Vzz is the tensor's principal value of largest size. A coupling is the size of eQVzz/h, for the isotope's tabulated quadrupole moment Q (Stone, IAEA, INDC(NDS)-0833, 2021). A site's number counts its element's sites in the structure's order.", "Spin–orbit coupling is left out, which can move the gradients at and beside Sb. In our tests it moved some heavy elements' by next to nothing, and Bi's in Bi₂Se₃ by over half.", "The remaining notes are on the crystal's structure and ground state.", "The gap in r²SCAN is typically 20 to 30% too narrow, by our tests."], "caution": "Some of these results are doubtful; see the notes after them.", "values": {"sites": {"Rb": {"Vzz_1e21_V_per_m2": -4.6, "asymmetry": 0.21, "isotope": "87Rb", "quadrupole_coupling_size_MHz": 14.9, "highest_NQR_line_MHz": 7.49}, "Sb": {"Vzz_1e21_V_per_m2": -6.92, "asymmetry": 0.85, "Vzz_axis": "towards a neighbouring O", "isotope": "121Sb", "quadrupole_coupling_size_MHz": 90.9, "highest_NQR_line_MHz": 24.6}, "B1": {"Vzz_1e21_V_per_m2": 2.54, "asymmetry": 0.26, "isotope": "11B", "quadrupole_coupling_size_MHz": 2.49, "highest_NQR_line_MHz": 1.26}, "B2": {"Vzz_1e21_V_per_m2": 2.46, "asymmetry": 0.18, "isotope": "11B", "quadrupole_coupling_size_MHz": 2.42, "highest_NQR_line_MHz": 1.21}, "O1": {"Vzz_1e21_V_per_m2": 14.0, "asymmetry": 0.38, "isotope": "17O", "quadrupole_coupling_size_MHz": 8.69, "highest_NQR_line_MHz": 2.54}, "O2": {"Vzz_1e21_V_per_m2": 11.1, "asymmetry": 0.73, "isotope": "17O", "quadrupole_coupling_size_MHz": 6.88, "highest_NQR_line_MHz": 1.9}, "O3": {"Vzz_1e21_V_per_m2": 8.55, "asymmetry": 0.54, "isotope": "17O", "quadrupole_coupling_size_MHz": 5.29, "highest_NQR_line_MHz": 1.51}, "O4": {"Vzz_1e21_V_per_m2": 10.2, "asymmetry": 0.16, "isotope": "17O", "quadrupole_coupling_size_MHz": 6.33, "highest_NQR_line_MHz": 1.89}, "O5": {"Vzz_1e21_V_per_m2": 8.47, "asymmetry": 0.3, "isotope": "17O", "quadrupole_coupling_size_MHz": 5.24, "highest_NQR_line_MHz": 1.54}, "O6": {"Vzz_1e21_V_per_m2": 9.17, "asymmetry": 0.3, "isotope": "17O", "quadrupole_coupling_size_MHz": 5.68, "highest_NQR_line_MHz": 1.67}}}, "structure": {"cell": {"a": 11.761, "b": 7.181, "c": 7.447, "beta": 125.39}, "sites": [["Rb", "4a", 0, 0.0218, 0], ["Sb", "4a", 0.0923, 0.4862, 0.8337], ["B", "4a", 0.2928, 0.1333, 0.0046], ["B", "4a", 0.3253, 0.2067, 0.5923], ["O", "4a", 0.0939, 0.4187, 0.089], ["O", "4a", 0.1935, 0.2568, 0.8624], ["O", "4a", 0.2463, 0.0513, 0.4768], ["O", "4a", 0.2699, 0.3804, 0.5375], ["O", "4a", 0.4272, 0.1828, 0.154], ["O", "4a", 0.4633, 0.1971, 0.764]], "relaxed_in": "r²SCAN", "starting_structure": "a measured one from the Crystallography Open Database"}, "ground_state": {"method": "r²SCAN", "program": "dft", "energy_above_hull_meV_per_atom": 0, "magnetic_order": "none"}, "notes_on_the_results": {"notes": ["By Löwdin's projections, Sb's p orbital along the axis of Vzz holds 0.57 electrons, and the two across it 0.57 each on average. These counts move charge from anions to cations, so they compare only between sites with like neighbours, and to about 0.03 electron. In our tests an imbalance of under 0.2 electron followed the gradient poorly.", "Where the asymmetry is near 1, Vzz's sign and axis say little.", "The remaining notes are on the crystal's structure and ground state.", "Learned potentials relaxed some other structures of this formula and put them higher, and DFT didn't calculate them, so one may still be lower."]}, "run_times": {"this_property": ["r²SCAN single point with electric field gradients (20 atoms, 144 k-points): 8 s on 16 vCPUs (AMD EPYC).", "r²SCAN single point (20 atoms, 144 k-points): 16 s on 16 vCPUs (AMD EPYC).", "Together these used 6.4 vCPU-minutes."]}}